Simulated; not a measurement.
{"formula": "LiPa8S17", "space_group": "C2/m", "property": "relaxed structure and formation energy", "method": {"name": "r²SCAN", "program": "dft", "known_error": "On compounds of Pa to Cm in our tests, with or without rVV10, it missed over 50 measured formation enthalpies by 0.07 to 0.08 eV per atom and 147 volumes by 2.2% on average. Its competing phases and elements may have used any of our builds. Put on one zero, their energies agreed within 0.13 meV per atom in nine of ten, but about one magnetic run in fifty ended in another state."}, "notes": ["A learned potential took the relaxation's first steps, and DFT finished it. No distortion of lower symmetry was looked for, except any that an order of spins or orbitals brings, so the crystal may be unstable against one.", "The values with spin–orbit coupling rest on a further run, with no atom moved and the spins started along c. All the others leave it out. With Pa to Cm we haven't tested the coupling's effect on the formation energy against measurement, and it can differ much between functionals and between programs.", "The hull is built from a list of measured and predicted phases of these elements, in the same method. Most of those were relaxed by a learned potential and then loosely by DFT, which in a few left the potential's cell as it was.", "In our tests the cohesive energies of Th to Cm missed by up to 1 eV per atom.", "A label such as Pa1 counts that element's sites, in the structure's order.", "The formation energy is relative to bcc Li, tetragonal Pa and orthorhombic S₈.", "Our list of phases has no other structure of this formula, so none was compared.", "Few compounds of Pa have been made, so a missing competing phase is likelier than usual.", "A partly filled 5f shell has several states in r²SCAN, and a calculation can end in one that is up to 0.1 eV per atom above the lowest, with another gap and another ranking of the magnetic orders.", "The moments on protactinium are the spins alone, without the orbital moment, which opposes the spin and is usually as large or larger. The real moments on protactinium, and their order, may be quite different, or they may vanish.", "Protactinium has no stable isotope, so this crystal is radioactive.", "r²SCAN can give a metal moments that are too large, or that the real one lacks, and can choose the wrong order."], "caution": "Some of these results are doubtful; see the notes after them.", "structure": {"cell": {"a": 13.464, "b": 8.41, "c": 10.502, "beta": 101.72}, "sites": [["Li", "2a", 0, 0, 0], ["Pa", "4i", 0.2023, 0, 0.4566], ["Pa", "4i", 0.313, 0, 0.9808], ["Pa", "8j", 0.0591, 0.2408, 0.7051], ["S", "2c", 0, 0, 0.5], ["S", "4i", 0.0603, 0, 0.2301], ["S", "4i", 0.2132, 0, 0.7208], ["S", "4i", 0.3036, 0, 0.2478], ["S", "4i", 0.4802, 0, 0.8318], ["S", "8j", 0.1271, 0.3046, 0.4679], ["S", "8j", 0.1355, 0.194, 0.9644]], "relaxed_in": "r²SCAN", "before_relaxation": {"source": "a guess, made by putting other elements into another crystal's structure, and relaxing or resizing it with learned potentials", "space_group": "C2/m", "cell": {"a": 13.433, "b": 8.395, "c": 10.505, "beta": 101.66}, "sites": [["Li", "2a", 0, 0, 0], ["Pa", "4i", 0.2033, 0, 0.4553], ["Pa", "4i", 0.311, 0, 0.9779], ["Pa", "8j", 0.0551, 0.2437, 0.7051], ["S", "2c", 0, 0, 0.5], ["S", "4i", 0.0615, 0, 0.2298], ["S", "4i", 0.2073, 0, 0.7196], ["S", "4i", 0.3055, 0, 0.246], ["S", "4i", 0.4749, 0, 0.8297], ["S", "8j", 0.1283, 0.3046, 0.4697], ["S", "8j", 0.1342, 0.197, 0.9636]]}}, "values": {"formation_energy_eV_per_atom": -1.899, "energy_above_hull_meV_per_atom": 0, "cohesive_energy_eV_per_atom": 5.85, "band_gap_eV": 0.0, "states_at_fermi_level_per_eV_per_atom": 0.42, "unenhanced_sommerfeld_coefficient_mJ_per_K2_per_mol_of_atoms": 1.0, "density_g_per_cm3": 6.85, "volume_Å3_per_atom": 22.39, "magnetic_order": "ferromagnetic", "kind_of_order_is_decided_in_this_method": true, "net_moment_μB_per_formula_unit": 7.0, "formation_energy_with_spin_orbit_eV_per_atom": -1.906, "band_gap_with_spin_orbit_eV": 0.0, "states_at_fermi_level_with_spin_orbit_per_eV_per_atom": 0.69, "dimensions_of_bonding": 3, "is_polar": false, "nearest_neighbours_Å": {"Li–S": 2.39, "Pa–S": 2.7}, "neighbours": {"Li": "6 S (2 at 2.39 and 4 at 2.53 Å) [LiS₆ octahedron, angles 80 to 100°]", "Pa1": "8 S at 2.73 to 2.85 Å [distorted PaS₈ triangular dodecahedron]", "Pa2 and Pa3": "8 S at 2.70 to 3.07 Å", "S1": "6 Pa (2 at 2.85 and 4 at 2.95 Å)", "S2 and S7": "1 Li at 2.39 to 2.53 Å and 3 Pa at 2.70 to 2.87 Å", "S3, S4 and S6": "4 Pa at 2.75 to 2.88 Å", "S5": "4 Pa (2 at 2.87, 1 at 2.99 and 1 at 3.07 Å)"}, "shortest_distances_of_other_pairs_Å": {"Li–Pa": 3.92}, "lowest_mixture_of_other_formulas": [{"formula": "PaS2", "space_group": "P-62m", "share_of_atoms": 0.808, "formation_energy_eV_per_atom": -1.915, "structure_is_by_analogy": true}, {"formula": "Li3PaS4", "space_group": "P2/c", "share_of_atoms": 0.103, "formation_energy_eV_per_atom": -1.694, "structure_is_from": "Alexandria"}, {"formula": "Pa2S5", "space_group": "C2/c", "share_of_atoms": 0.09, "formation_energy_eV_per_atom": -1.766, "structure_is_from": "Alexandria"}], "energy_above_that_mixture_meV_per_atom": -20}, "notes_on_the_results": {"notes": ["The states at the Fermi level are averaged over about 0.1 eV. Its bands overlap so little that this average may be what gives it most of them, so they and the Sommerfeld coefficient are only rough.", "Through its 6 S, Li shares edges with 6 Pa, and corners with 6 Pa. Through its 8 S, Pa1 shares faces with 4 Pa, edges with 4 Pa, and corners with 1 Li and 5 Pa. Through its 8 S, Pa2 shares faces with 2 Pa, edges with 1 Li and 5 Pa, and corners with 2 Li and 4 Pa. Through its 8 S, Pa3 shares faces with 5 Pa, edges with 1 Li and 3 Pa, and corners with 3 Pa.", "The relaxed crystal is itself among the listed phases, one built by analogy with a form of NiU₈S₁₇.", "Any gap is under 0.05 eV, as the valence and conduction bands touch or nearly do. r²SCAN puts the filled 5f levels of protactinium too high and the empty ones too low, which can close a gap, and then makes its magnetic order unreliable.", "Spin–orbit coupling's change in the states at the Fermi level is so large that it may come from a sharp peak in the density of states, and is then unreliable."]}, "run_times": {"relaxation_and_ground_state": ["The learned potential PET-MAD, first guess at the structure, which DFT may not use (26 atoms): 12 s on 4 vCPUs (AMD EPYC).", "r²SCAN single point, 42 runs: from 17 s (26 atoms, 72 k-points, light settings) to 3.2 min (26 atoms, 72 k-points, spin-polarised, light settings) on 16 vCPUs (Intel Xeon), summing to 48 min.", "r²SCAN relaxation, 3 runs (spin-polarised): from 2.1 min (26 atoms, 72 k-points, 8 steps) to 3.1 min (26 atoms, 72 k-points, 5 steps) on 16 vCPUs (Intel Xeon), summing to 8.0 min.", "r²SCAN single point with band energies, 3 runs (26 atoms, 196 k-points, spin-polarised): from 2.0 min (bands at 15 k-points) to 2.5 min (bands at 22 k-points) on 16 vCPUs (Intel Xeon), summing to 6.8 min.", "r²SCAN single point with density of states (26 atoms, 36 k-points, 288-point k-mesh for the density of states, spin-polarised): 2.5 min on 16 vCPUs (Intel Xeon).", "r²SCAN+SOC single point with density of states (26 atoms, 36 k-points, 288-point k-mesh for the density of states): 2.0 min on 16 vCPUs (Intel Xeon).", "Together these used 18 vCPU-hours."]}}